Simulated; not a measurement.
{"formula": "Y3CuSnS7", "space_group": "P6_3", "property": "infrared spectrum", "method": {"name": "r²SCAN, from the harmonic vibrations at Γ and the Born charges", "program": "dft", "known_error": "In our tests of r²SCAN on 200 measured infrared and Raman lines of 41 crystals, half of the frequencies were within 1.6% and nine in ten within 7%, soft ones worst, but no intensity was compared with a measurement."}, "notes": ["By symmetry, the optical modes are 12E2, seen in Raman spectra alone; 11A + 11E1, seen in both Raman and infrared spectra; and 12B, seen in neither.", "Only a few kinds of bond are examined in naming a mode's motion, so it may also stretch others.", "The lines are at their harmonic, transverse frequencies. Stability away from Γ wasn't calculated. Intensities are areas, averaged over directions and for a mole of the formula as it's written. A relative one has the largest as 100, and is null where symmetry forbids the line. Brackets give the direction of the field that is absorbed. Only the main shares of the kinetic energy are given.", "The values leave out spin–orbit coupling.", "The remaining notes are on the crystal's structure and ground state.", "r²SCAN puts Cu's and Ag's filled d levels too high, so such a compound's gap is typically 0.6 to 1.1 eV too narrow, and can close."], "structure": {"cell": {"a": 9.736, "c": 6.259}, "sites": [["Y", "6c", 0.1526, 0.3602, 0], ["Cu", "2a", 0, 0, 0.3847], ["Sn", "2b", "1/3", "2/3", 0.5648], ["S", "2b", "1/3", "2/3", 0.184], ["S", "6c", 0.0831, 0.5612, 0.7449], ["S", "6c", 0.1161, 0.2607, 0.4173]], "relaxed_in": "r²SCAN", "starting_structure": "a calculated one from the Materials Project"}, "values": {"infrared_active_lines": 22, "strongest_line_cm-1": 231, "its_intensity_km_per_mol": 1207, "total_intensity_km_per_mol": 5238, "highest_polar_longitudinal_frequency_cm-1": 397, "lines": [{"frequency_cm-1": 45, "symmetry": "A (∥ c)", "relative_intensity": 0, "raman_active": true, "kinetic_energy": "Y 79%, S 20%"}, {"frequency_cm-1": 58, "symmetry": "B", "relative_intensity": null, "raman_active": false, "kinetic_energy": "Cu 98%"}, {"frequency_cm-1": 74, "symmetry": "A (∥ c)", "relative_intensity": 1, "raman_active": true, "kinetic_energy": "Cu 86%"}, {"frequency_cm-1": 77, "symmetry": "E2", "relative_intensity": null, "raman_active": true, "kinetic_energy": "Y 39%, Sn 32%, S 26%"}, {"frequency_cm-1": 84, "symmetry": "E1 (⊥ c)", "relative_intensity": 0, "raman_active": true, "kinetic_energy": "Sn 41%, Y 32%, S 18%"}, {"frequency_cm-1": 87, "symmetry": "E2", "relative_intensity": null, "raman_active": true, "kinetic_energy": "Y 45%, Sn 39%"}, {"frequency_cm-1": 93, "symmetry": "B", "relative_intensity": null, "raman_active": false, "kinetic_energy": "Y 51%, Sn 33%, S 16%"}, {"frequency_cm-1": 96, "symmetry": "B", "relative_intensity": null, "raman_active": false, "kinetic_energy": "Y 71%, Sn 16%"}, {"frequency_cm-1": 98, "symmetry": "E1 (⊥ c)", "relative_intensity": 0, "raman_active": true, "kinetic_energy": "Y 62%, S 20%, Sn 16%"}, {"frequency_cm-1": 104, "symmetry": "E2", "relative_intensity": null, "raman_active": true, "kinetic_energy": "Cu 48%, S 35%, Y 17%"}, {"frequency_cm-1": 115, "symmetry": "E1 (⊥ c)", "relative_intensity": 18, "raman_active": true, "kinetic_energy": "Y 43%, Cu 39%, S 17%"}, {"frequency_cm-1": 119, "symmetry": "E2", "relative_intensity": null, "raman_active": true, "kinetic_energy": "Y 81%"}, {"frequency_cm-1": 123, "symmetry": "E2", "relative_intensity": null, "raman_active": true, "kinetic_energy": "Y 61%, S 24%"}, {"frequency_cm-1": 127, "symmetry": "A (∥ c)", "relative_intensity": 2, "raman_active": true, "kinetic_energy": "Sn 42%, S 28%, Y 28%"}, {"frequency_cm-1": 138, "symmetry": "E1 (⊥ c)", "relative_intensity": 7, "raman_active": true, "kinetic_energy": "Y 70%, S 23%"}, {"frequency_cm-1": 155, "symmetry": "B", "relative_intensity": null, "raman_active": false, "kinetic_energy": "Y 70%, S 26%"}, {"frequency_cm-1": 163, "symmetry": "B", "relative_intensity": null, "raman_active": false, "kinetic_energy": "S 59%, Y 28%"}, {"frequency_cm-1": 176, "symmetry": "A (∥ c)", "relative_intensity": 10, "raman_active": true, "kinetic_energy": "S 71%, Y 26%"}, {"frequency_cm-1": 183, "symmetry": "B", "relative_intensity": null, "raman_active": false, "kinetic_energy": "Y 61%, S 30%"}, {"frequency_cm-1": 186, "symmetry": "A (∥ c)", "relative_intensity": 30, "raman_active": true, "kinetic_energy": "S 51%, Y 47%"}, {"frequency_cm-1": 193, "symmetry": "E1 (⊥ c)", "relative_intensity": 19, "raman_active": true, "kinetic_energy": "S 87%"}, {"frequency_cm-1": 193, "symmetry": "E2", "relative_intensity": null, "raman_active": true, "kinetic_energy": "S 75%, Y 24%"}, {"frequency_cm-1": 206, "symmetry": "E1 (⊥ c)", "relative_intensity": 61, "raman_active": true, "kinetic_energy": "S 87%"}, {"frequency_cm-1": 206, "symmetry": "A (∥ c)", "relative_intensity": 26, "raman_active": true, "kinetic_energy": "S 78%"}, {"frequency_cm-1": 210, "symmetry": "E2", "relative_intensity": null, "raman_active": true, "kinetic_energy": "S 91%"}, {"frequency_cm-1": 213, "symmetry": "A (∥ c)", "relative_intensity": 36, "raman_active": true, "kinetic_energy": "S 54%, Y 44%"}, {"frequency_cm-1": 217, "symmetry": "E1 (⊥ c)", "relative_intensity": 51, "raman_active": true, "kinetic_energy": "S 82%, Y 17%"}, {"frequency_cm-1": 217, "symmetry": "B", "relative_intensity": null, "raman_active": false, "kinetic_energy": "S 89%"}, {"frequency_cm-1": 231, "symmetry": "E1 (⊥ c)", "relative_intensity": 100, "raman_active": true, "kinetic_energy": "S 81%, Y 16%"}, {"frequency_cm-1": 232, "symmetry": "E2", "relative_intensity": null, "raman_active": true, "kinetic_energy": "S 84%"}, {"frequency_cm-1": 235, "symmetry": "E2", "relative_intensity": null, "raman_active": true, "kinetic_energy": "S 92%"}, {"frequency_cm-1": 244, "symmetry": "B", "relative_intensity": null, "raman_active": false, "kinetic_energy": "S 94%"}, {"frequency_cm-1": 247, "symmetry": "A (∥ c)", "relative_intensity": 4, "raman_active": true, "kinetic_energy": "S 82%, Y 18%"}, {"frequency_cm-1": 266, "symmetry": "B", "relative_intensity": null, "raman_active": false, "kinetic_energy": "S 94%"}, {"frequency_cm-1": 268, "symmetry": "E2", "relative_intensity": null, "raman_active": true, "kinetic_energy": "S 91%"}, {"frequency_cm-1": 281, "symmetry": "E1 (⊥ c)", "relative_intensity": 20, "raman_active": true, "kinetic_energy": "S 95%"}, {"frequency_cm-1": 317, "symmetry": "B", "relative_intensity": null, "raman_active": false, "kinetic_energy": "S 99%", "motion": "stretches Cu–S"}, {"frequency_cm-1": 325, "symmetry": "A (∥ c)", "relative_intensity": 7, "raman_active": true, "kinetic_energy": "S 98%", "motion": "stretches Cu–S"}, {"frequency_cm-1": 330, "symmetry": "E2", "relative_intensity": null, "raman_active": true, "kinetic_energy": "S 74%, Cu 24%", "motion": "stretches Cu–S"}, {"frequency_cm-1": 331, "symmetry": "E1 (⊥ c)", "relative_intensity": 4, "raman_active": true, "kinetic_energy": "S 73%, Cu 26%", "motion": "stretches Cu–S"}, {"frequency_cm-1": 348, "symmetry": "A (∥ c)", "relative_intensity": 2, "raman_active": true, "kinetic_energy": "S 99%"}, {"frequency_cm-1": 354, "symmetry": "B", "relative_intensity": null, "raman_active": false, "kinetic_energy": "S 99%"}, {"frequency_cm-1": 361, "symmetry": "E1 (⊥ c)", "relative_intensity": 20, "raman_active": true, "kinetic_energy": "S 85%"}, {"frequency_cm-1": 369, "symmetry": "E2", "relative_intensity": null, "raman_active": true, "kinetic_energy": "S 81%, Sn 16%"}, {"frequency_cm-1": 385, "symmetry": "B", "relative_intensity": null, "raman_active": false, "kinetic_energy": "S 81%, Sn 19%"}, {"frequency_cm-1": 388, "symmetry": "A (∥ c)", "relative_intensity": 13, "raman_active": true, "kinetic_energy": "S 82%, Sn 18%"}]}, "ground_state": {"method": "r²SCAN", "program": "dft", "energy_above_hull_meV_per_atom": 15, "magnetic_order": "none"}, "notes_on_the_results": {"notes": ["The Born charges, as means over directions and each element's atoms, are 4.02 for Y, 0.24 for Cu, 3.40 for Sn and −2.24 for S. A line's dipole needn't follow from the mean Born charges, since their principal values run from −2.85 to −1.60 for S."]}, "run_times": {"this_property": ["r²SCAN DFPT Γ-point phonons, permittivity and Born charges with their ground state (24 atoms, 45 k-points, further k-points of its own for the field's response): 2.2 min on 16 vCPUs (AMD EPYC)."]}}